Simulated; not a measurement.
{"formula": "Ba2Zn2SnAs4", "space_group": "C2/m", "property": "Bader charges", "method": {"name": "r²SCAN+rVV10, with Bader's analysis of the density", "program": "our DFT code", "known_error": "In our tests on over 100 crystals, our DFT code's and VASP's mean charges of an element differed by 0.01 e in the median, and by about 0.3 e at most, in perchlorates, where our DFT code's match a calculation with all the electrons."}, "notes": ["Sites are numbered by element in the order of the structure's list, and are given only where an element's atoms differ by 0.05 e or more.", "A Bader charge is not an oxidation state: in a salt it's usually smaller, and in an alloy it also counts how the atoms share the space.", "Our own script averages the atoms' charges, and gives any maximum of the density on a bond between two like atoms of a non-metal or metalloid to those atoms.", "Electrons between the atoms, as in an electride, count as an atom's unless the density has a maximum there.", "The values leave out spin–orbit coupling."], "caution": "The crystal's structure or ground state is in some doubt; see the notes after the results.", "structure": {"cell": {"a": 16.375, "b": 4.425, "c": 6.792, "beta": 112.01}, "sites": [["Ba", "4i", 0.145, 0, 0.5822], ["Zn", "4i", 0.3356, 0, 0.0285], ["Sn", "2a", 0, 0, 0], ["As", "4i", 0.1999, 0, 0.1624], ["As", "4i", 0.4937, 0, 0.3001]], "relaxed_in": "r²SCAN+rVV10", "starting_structure": "a calculated one from the Alexandria database"}, "values": {"mean_charges_e": {"Ba": 1.31, "Zn": 0.45, "Sn": 0.64, "As": -1.04}, "charges_of_unlike_sites_e": {"As1": -1.19, "As2": -0.88}, "mean_basin_volumes_Å3": {"Ba": 26.5, "Zn": 15.3, "Sn": 24.3, "As": 30.0}}, "ground_state": {"method": "r²SCAN+rVV10", "program": "our DFT code", "energy_above_hull_meV_per_atom": 78, "magnetic_order": "none"}, "notes_on_the_results": {"notes": ["The remaining notes are on the crystal's structure and ground state.", "The ground state's bands, in r²SCAN+rVV10, touch or overlap only slightly, and that functional can close a real gap."]}, "run_times": {"this_property": ["Our DFT code, r²SCAN+rVV10 single point with Bader charges (9 atoms, 432 k-points): 19 s on 16 vCPUs (AMD EPYC)."]}}